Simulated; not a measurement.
{"formula": "NaC2O2", "space_group": "P2_1/c", "property": "spin–orbit splittings at the band edges", "method": {"name": "r²SCAN with spin–orbit coupling", "program": "dft", "known_error": "In our tests on 11 semiconductors with no atom heavier than tellurium, r²SCAN's split-off energies were typically 5% under the measured ones (in Carrier and Wei, arXiv:cond-mat/0403409), while its gaps are usually too narrow, and its spin splittings have had only one test against measurement (Sakano et al., arXiv:1205.3005)."}, "notes": ["The bands, and so the gap, were made self-consistent with spin–orbit coupling, with no atom moved.", "The crystal has an inversion, which with time reversal keeps every level twofold, so no band's spins are split.", "The remaining notes are on the crystal's structure and ground state.", "The gap in r²SCAN is typically 20 to 30% too narrow, by our tests."], "structure": {"cell": {"a": 3.476, "b": 6.79, "c": 10.266, "beta": 91.38}, "sites": [["Na", "4e", 0.2098, 0.0614, 0.3492], ["C", "4e", 0.3884, 0.6418, 0.4999], ["C", "4e", 0.4009, 0.0193, 0.9047], ["O", "4e", 0.2595, 0.6865, 0.0048], ["O", "4e", 0.2846, 0.0507, 0.79]], "relaxed_in": "r²SCAN", "starting_structure": "a calculated one from the Materials Project"}, "values": {"r²SCAN_gap_without_the_coupling_eV": 2.89, "r²SCAN_gap_with_the_coupling_eV": 2.89, "valence_top_at": "Γ", "conduction_bottom_at": "Γ", "valence_spin_splitting_meV": 0, "valence_spin_splitting_coefficient_α_eV_Å": 0, "conduction_spin_splitting_meV": 0, "conduction_spin_splitting_coefficient_α_eV_Å": 0}, "ground_state": {"method": "r²SCAN", "program": "dft", "energy_above_hull_meV_per_atom": 265, "magnetic_order": "none"}, "notes_on_the_results": {"notes": ["Without the coupling, neither edge is a threefold level that lies clear of the other bands, so no split-off energy is given."]}, "run_times": {"this_property": ["r²SCAN+SOC single point with band energies (20 atoms, 40 k-points, with a search for the band edges over many further k-points): 15 s on 16 vCPUs (Intel Xeon)."]}}